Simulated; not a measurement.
{"formula": "Cd3(C4O4)2(OH)2", "space_group": "C2/m", "property": "band gap", "method": {"name": "HSE06, without phonons or spin–orbit coupling, but for the values that name the coupling", "program": "dft", "known_error": "In our tests on 150 semiconductors to which it gave 1 to 4 eV, HSE06 missed the measured gap by 0.3 eV on average, and was up to about 1 eV too narrow in ionic ones."}, "values": {"band_gap_eV": 3.33, "gap_type": "direct", "valence_top_at": "Γ", "conduction_bottom_at": "Γ", "least_direct_gap_eV": 3.33, "band_gap_with_spin_orbit_eV": 3.33}, "structure": {"cell": {"a": 13.026, "b": 7.18, "c": 12.684, "beta": 116.44}, "sites": [["Cd", "4e", 0.25, 0.25, 0], ["Cd", "4f", 0.25, 0.25, 0.5], ["Cd", "4i", 0.2092, 0, 0.2152], ["H", "4i", 0.0796, 0, 0.9678], ["H", "4i", 0.3658, 0, 0.4417], ["C", "4i", 0.3723, 0, 0.7353], ["C", "4i", 0.4748, 0, 0.1145], ["C", "8j", 0.0099, 0.103, 0.6363], ["C", "8j", 0.0537, 0.3562, 0.1848], ["C", "8j", 0.1243, 0.1013, 0.7355], ["O", "4i", 0.161, 0, 0.021], ["O", "4i", 0.2829, 0, 0.4078], ["O", "4i", 0.2844, 0, 0.6374], ["O", "4i", 0.3768, 0, 0.0277], ["O", "8j", 0.0544, 0.1837, 0.1756], ["O", "8j", 0.0579, 0.2297, 0.4189], ["O", "8j", 0.1914, 0.2272, 0.7989]], "relaxed_in": "r²SCAN+rVV10", "starting_structure": "a measured one from the Crystallography Open Database"}, "ground_state": {"method": "r²SCAN+rVV10", "program": "dft", "energy_above_hull_meV_per_atom": 313, "band_gap_eV": 2.34, "magnetic_order": "none"}, "notes_on_the_results": {"notes": ["Spin–orbit coupling doesn't change the gap in r²SCAN on this structure, and so is taken not to change HSE06's."]}, "run_times": {"this_property": ["HSE06 single point with band energies (46 atoms, 24 k-points, bands at 3 k-points): 39 s on 32 vCPUs (AMD EPYC).", "r²SCAN single point, 2 runs (46 atoms): 7 s (24 k-points) and 14 s (81 k-points) on 16 vCPUs (AMD EPYC).", "r²SCAN single point with band energies, 2 runs (46 atoms, 24 k-points): 16 s (bands at 10 k-points) and 26 s (bands at 55 k-points) on 16 vCPUs (AMD EPYC).", "r²SCAN+SOC single point with band energies (46 atoms, 24 k-points, with a search for the band edges over many further k-points): 37 s on 16 vCPUs (AMD EPYC).", "Together these used 47 vCPU-minutes.", "Of these, the runs added for a study of the band edges with spin–orbit coupling (methods run: r²SCAN, r²SCAN+SOC) used 27 vCPU-minutes.", "A calculation may also rest on runs that weren't added for it."]}}